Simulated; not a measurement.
{"formula": "TlNi2S3", "space_group": "R-3m", "property": "spin–orbit splittings at the band edges", "method": {"name": "r²SCAN with spin–orbit coupling", "program": "dft", "known_error": "In our tests on 11 semiconductors with no atom heavier than tellurium, r²SCAN's split-off energies were typically 5% under the measured ones (in Carrier and Wei, arXiv:cond-mat/0403409), while its gaps are usually too narrow, and its spin splittings have had only one test against measurement (Sakano et al., arXiv:1205.3005)."}, "notes": ["The bands, and so the gap, were made self-consistent with spin–orbit coupling, with no atom moved.", "The crystal has an inversion, which with time reversal keeps every level twofold, so no band's spins are split.", "Coordinates of k are in the reciprocal axes of the conventional cell."], "caution": "The crystal's structure or ground state is in some doubt; see the notes after the results.", "values": {"r²SCAN_gap_without_the_coupling_eV": 0.63, "r²SCAN_gap_with_the_coupling_eV": 0.62, "valence_top_at": "zone-boundary point k = (0.5, 0, 0.5)", "conduction_bottom_at": "zone-boundary point k = (0, 0.5, 1)", "valence_spin_splitting_meV": 0, "valence_spin_splitting_coefficient_α_eV_Å": 0, "conduction_spin_splitting_meV": 0, "conduction_spin_splitting_coefficient_α_eV_Å": 0}, "structure": {"cell": {"a": 6.621, "c": 18.527}, "sites": [["Tl", "6c", 0, 0, 0.2068], ["Ni", "3a", 0, 0, 0], ["Ni", "9e", 0.5, 0, 0], ["S", "18h", 0.1628, 0.8372, 0.606]], "relaxed_in": "r²SCAN", "starting_structure": "a calculated one from the Alexandria database"}, "ground_state": {"method": "r²SCAN", "program": "dft", "energy_above_hull_meV_per_atom": 0, "magnetic_order": "none"}, "notes_on_the_results": {"notes": ["Without the coupling, neither edge is a threefold level that lies clear of the other bands, so no split-off energy is given.", "The remaining notes are on the crystal's structure and ground state.", "Without spin–orbit coupling, a narrow gap in r²SCAN of a compound of Sb, Te, Hg or Tl can be too wide as well as too narrow."]}, "run_times": {"this_property": ["r²SCAN+SOC single point with band energies (12 atoms, 4×4×4 k-mesh, with a search for the band edges over many further k-points): 10 s on 16 vCPUs (Intel Xeon)."]}}